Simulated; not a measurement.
{"formula": "Li2CoSiO4", "space_group": "Pna2_1", "property": "infrared spectrum", "method": {"name": "r²SCAN+U (U = 2.3 eV on Co), from the harmonic vibrations at Γ and the Born charges, with those charges from Berry phases, and with the electronic permittivity in HSE06", "program": "dft", "known_error": "In our tests of r²SCAN on 200 measured infrared and Raman lines of 41 crystals, half of the frequencies were within 1.6% and nine in ten within 7%, soft ones worst, but no intensity was compared with a measurement; none of those tests was on a magnet."}, "notes": ["In our tests HSE06's electronic permittivity was 5% below the measured one in MnO, and 7 to 25% below PBEsol+U's in four oxides.", "By symmetry, the optical modes are 24A2, seen in Raman spectra alone; and 23A1 + 23B1 + 23B2, seen in both Raman and infrared spectra.", "Only a few kinds of bond are examined in naming a mode's motion, so it may also stretch others.", "The magnetic order has less symmetry than the atoms, and the modes are averaged over its domains, so any splitting that it causes is left out.", "The lines are at their harmonic, transverse frequencies. Stability away from Γ wasn't calculated. Intensities are areas, averaged over directions and for a mole of the formula as it's written. A relative one has the largest as 100, and is null where symmetry forbids the line. Brackets give the direction of the field that is absorbed. Only the main shares of the kinetic energy are given.", "The remaining notes are on the crystal's structure and ground state.", "In our tests on oxides, the gap in r²SCAN with a U missed measured ones by 0.5 eV on average, and was about as often too wide as too narrow.", "r²SCAN+U can choose the wrong magnetic order, or give one to a crystal that really has none."], "values": {"infrared_active_lines": 69, "strongest_line_cm-1": 897, "its_intensity_km_per_mol": 665, "total_intensity_km_per_mol": 4615, "highest_polar_longitudinal_frequency_cm-1": 1013, "lines": [{"frequency_cm-1": 88, "symmetry": "B1 (∥ a)", "relative_intensity": 0, "raman_active": true, "kinetic_energy": "O 38%, Co 38%, Si 17%", "motion": "shifts SiO₄ groups"}, {"frequency_cm-1": 99, "symmetry": "A2", "relative_intensity": null, "raman_active": true, "kinetic_energy": "Co 43%, O 34%, Si 17%"}, {"frequency_cm-1": 113, "symmetry": "A1 (∥ c)", "relative_intensity": 0, "raman_active": true, "kinetic_energy": "Co 69%, O 26%"}, {"frequency_cm-1": 114, "symmetry": "B2 (∥ b)", "relative_intensity": 0, "raman_active": true, "kinetic_energy": "Co 59%, O 27%"}, {"frequency_cm-1": 122, "symmetry": "A2", "relative_intensity": null, "raman_active": true, "kinetic_energy": "Co 68%, O 23%"}, {"frequency_cm-1": 140, "symmetry": "A1 (∥ c)", "relative_intensity": 0, "raman_active": true, "kinetic_energy": "Co 63%, O 24%"}, {"frequency_cm-1": 158, "symmetry": "B1 (∥ a)", "relative_intensity": 0, "raman_active": true, "kinetic_energy": "Co 79%"}, {"frequency_cm-1": 167, "symmetry": "A2", "relative_intensity": null, "raman_active": true, "kinetic_energy": "O 60%, Si 22%", "motion": "shifts SiO₄ groups"}, {"frequency_cm-1": 183, "symmetry": "A2", "relative_intensity": null, "raman_active": true, "kinetic_energy": "Co 42%, O 42%"}, {"frequency_cm-1": 184, "symmetry": "B2 (∥ b)", "relative_intensity": 1, "raman_active": true, "kinetic_energy": "Co 68%, O 27%"}, {"frequency_cm-1": 186, "symmetry": "A1 (∥ c)", "relative_intensity": 0, "raman_active": true, "kinetic_energy": "O 66%, Si 16%"}, {"frequency_cm-1": 194, "symmetry": "B1 (∥ a)", "relative_intensity": 0, "raman_active": true, "kinetic_energy": "O 52%, Co 32%"}, {"frequency_cm-1": 200, "symmetry": "A2", "relative_intensity": null, "raman_active": true, "kinetic_energy": "O 41%, Co 38%"}, {"frequency_cm-1": 203, "symmetry": "A1 (∥ c)", "relative_intensity": 0, "raman_active": true, "kinetic_energy": "O 54%, Co 20%, Si 19%"}, {"frequency_cm-1": 205, "symmetry": "B1 (∥ a)", "relative_intensity": 4, "raman_active": true, "kinetic_energy": "O 45%, Co 38%"}, {"frequency_cm-1": 209, "symmetry": "B2 (∥ b)", "relative_intensity": 0, "raman_active": true, "kinetic_energy": "Co 45%, O 37%"}, {"frequency_cm-1": 216, "symmetry": "B2 (∥ b)", "relative_intensity": 0, "raman_active": true, "kinetic_energy": "O 58%, Si 18%", "motion": "shifts SiO₄ groups"}, {"frequency_cm-1": 233, "symmetry": "A2", "relative_intensity": null, "raman_active": true, "kinetic_energy": "O 42%, Co 37%, Li 15%"}, {"frequency_cm-1": 237, "symmetry": "A1 (∥ c)", "relative_intensity": 1, "raman_active": true, "kinetic_energy": "O 66%"}, {"frequency_cm-1": 249, "symmetry": "A1 (∥ c)", "relative_intensity": 9, "raman_active": true, "kinetic_energy": "Co 48%, O 27%, Si 17%"}, {"frequency_cm-1": 249, "symmetry": "B1 (∥ a)", "relative_intensity": 0, "raman_active": true, "kinetic_energy": "O 77%", "motion": "turns SiO₄ groups"}, {"frequency_cm-1": 254, "symmetry": "B2 (∥ b)", "relative_intensity": 0, "raman_active": true, "kinetic_energy": "O 77%", "motion": "turns SiO₄ groups"}, {"frequency_cm-1": 268, "symmetry": "B2 (∥ b)", "relative_intensity": 0, "raman_active": true, "kinetic_energy": "O 40%, Co 31%, Si 23%"}, {"frequency_cm-1": 269, "symmetry": "B1 (∥ a)", "relative_intensity": 0, "raman_active": true, "kinetic_energy": "O 53%, Co 19%, Si 19%"}, {"frequency_cm-1": 281, "symmetry": "A2", "relative_intensity": null, "raman_active": true, "kinetic_energy": "O 67%, Si 17%"}, {"frequency_cm-1": 340, "symmetry": "B1 (∥ a)", "relative_intensity": 2, "raman_active": true, "kinetic_energy": "Li 59%, O 40%"}, {"frequency_cm-1": 342, "symmetry": "A2", "relative_intensity": null, "raman_active": true, "kinetic_energy": "O 61%, Li 36%"}, {"frequency_cm-1": 344, "symmetry": "B2 (∥ b)", "relative_intensity": 0, "raman_active": true, "kinetic_energy": "O 52%, Li 42%"}, {"frequency_cm-1": 361, "symmetry": "A1 (∥ c)", "relative_intensity": 0, "raman_active": true, "kinetic_energy": "O 70%, Li 27%"}, {"frequency_cm-1": 368, "symmetry": "A2", "relative_intensity": null, "raman_active": true, "kinetic_energy": "O 46%, Li 36%"}, {"frequency_cm-1": 371, "symmetry": "A1 (∥ c)", "relative_intensity": 2, "raman_active": true, "kinetic_energy": "Li 46%, O 44%"}, {"frequency_cm-1": 373, "symmetry": "B1 (∥ a)", "relative_intensity": 6, "raman_active": true, "kinetic_energy": "Li 53%, O 40%"}, {"frequency_cm-1": 375, "symmetry": "B2 (∥ b)", "relative_intensity": 8, "raman_active": true, "kinetic_energy": "Li 62%, O 32%"}, {"frequency_cm-1": 384, "symmetry": "A1 (∥ c)", "relative_intensity": 4, "raman_active": true, "kinetic_energy": "O 50%, Li 36%"}, {"frequency_cm-1": 387, "symmetry": "B2 (∥ b)", "relative_intensity": 1, "raman_active": true, "kinetic_energy": "Li 63%, O 27%"}, {"frequency_cm-1": 392, "symmetry": "A2", "relative_intensity": null, "raman_active": true, "kinetic_energy": "Li 54%, O 37%"}, {"frequency_cm-1": 395, "symmetry": "B1 (∥ a)", "relative_intensity": 6, "raman_active": true, "kinetic_energy": "O 53%, Li 31%"}, {"frequency_cm-1": 404, "symmetry": "A1 (∥ c)", "relative_intensity": 19, "raman_active": true, "kinetic_energy": "Li 77%, O 17%"}, {"frequency_cm-1": 407, "symmetry": "B2 (∥ b)", "relative_intensity": 21, "raman_active": true, "kinetic_energy": "O 54%, Li 35%"}, {"frequency_cm-1": 409, "symmetry": "A2", "relative_intensity": null, "raman_active": true, "kinetic_energy": "Li 68%, O 20%"}, {"frequency_cm-1": 414, "symmetry": "A1 (∥ c)", "relative_intensity": 41, "raman_active": true, "kinetic_energy": "Li 81%, O 16%"}, {"frequency_cm-1": 416, "symmetry": "B1 (∥ a)", "relative_intensity": 1, "raman_active": true, "kinetic_energy": "Li 65%, O 27%"}, {"frequency_cm-1": 418, "symmetry": "B2 (∥ b)", "relative_intensity": 5, "raman_active": true, "kinetic_energy": "Li 68%, O 26%"}, {"frequency_cm-1": 421, "symmetry": "A2", "relative_intensity": null, "raman_active": true, "kinetic_energy": "Li 75%, O 21%"}, {"frequency_cm-1": 424, "symmetry": "A2", "relative_intensity": null, "raman_active": true, "kinetic_energy": "O 67%", "motion": "stretches Co–O"}, {"frequency_cm-1": 426, "symmetry": "A1 (∥ c)", "relative_intensity": 3, "raman_active": true, "kinetic_energy": "O 61%, Co 21%", "motion": "stretches Co–O"}, {"frequency_cm-1": 428, "symmetry": "B1 (∥ a)", "relative_intensity": 0, "raman_active": true, "kinetic_energy": "Li 63%, O 36%"}, {"frequency_cm-1": 434, "symmetry": "B1 (∥ a)", "relative_intensity": 29, "raman_active": true, "kinetic_energy": "Li 49%, O 35%"}, {"frequency_cm-1": 435, "symmetry": "B2 (∥ b)", "relative_intensity": 2, "raman_active": true, "kinetic_energy": "Li 62%, O 31%"}, {"frequency_cm-1": 439, "symmetry": "A2", "relative_intensity": null, "raman_active": true, "kinetic_energy": "Li 70%, O 26%"}, {"frequency_cm-1": 443, "symmetry": "B2 (∥ b)", "relative_intensity": 19, "raman_active": true, "kinetic_energy": "O 72%, Li 20%", "motion": "turns SiO₄ groups"}, {"frequency_cm-1": 444, "symmetry": "B1 (∥ a)", "relative_intensity": 0, "raman_active": true, "kinetic_energy": "O 56%, Li 32%", "motion": "stretches Co–O"}, {"frequency_cm-1": 445, "symmetry": "A1 (∥ c)", "relative_intensity": 0, "raman_active": true, "kinetic_energy": "Li 75%, O 22%"}, {"frequency_cm-1": 452, "symmetry": "A1 (∥ c)", "relative_intensity": 13, "raman_active": true, "kinetic_energy": "Li 54%, O 43%"}, {"frequency_cm-1": 455, "symmetry": "B2 (∥ b)", "relative_intensity": 4, "raman_active": true, "kinetic_energy": "Li 49%, O 39%"}, {"frequency_cm-1": 456, "symmetry": "B1 (∥ a)", "relative_intensity": 39, "raman_active": true, "kinetic_energy": "Li 55%, O 39%"}, {"frequency_cm-1": 462, "symmetry": "A2", "relative_intensity": null, "raman_active": true, "kinetic_energy": "Li 68%, O 29%"}, {"frequency_cm-1": 470, "symmetry": "A1 (∥ c)", "relative_intensity": 8, "raman_active": true, "kinetic_energy": "O 52%, Li 45%"}, {"frequency_cm-1": 476, "symmetry": "A2", "relative_intensity": null, "raman_active": true, "kinetic_energy": "O 68%, Li 25%", "motion": "bends SiO₄ groups"}, {"frequency_cm-1": 482, "symmetry": "B1 (∥ a)", "relative_intensity": 1, "raman_active": true, "kinetic_energy": "Li 58%, O 26%"}, {"frequency_cm-1": 495, "symmetry": "B2 (∥ b)", "relative_intensity": 15, "raman_active": true, "kinetic_energy": "Li 56%, O 38%"}, {"frequency_cm-1": 503, "symmetry": "B2 (∥ b)", "relative_intensity": 0, "raman_active": true, "kinetic_energy": "O 46%, Li 44%"}, {"frequency_cm-1": 508, "symmetry": "B1 (∥ a)", "relative_intensity": 11, "raman_active": true, "kinetic_energy": "O 50%, Li 40%"}, {"frequency_cm-1": 509, "symmetry": "A1 (∥ c)", "relative_intensity": 2, "raman_active": true, "kinetic_energy": "O 48%, Li 47%"}, {"frequency_cm-1": 509, "symmetry": "B1 (∥ a)", "relative_intensity": 16, "raman_active": true, "kinetic_energy": "O 67%, Li 22%", "motion": "bends SiO₄ groups"}, {"frequency_cm-1": 512, "symmetry": "A2", "relative_intensity": null, "raman_active": true, "kinetic_energy": "Li 63%, O 30%"}, {"frequency_cm-1": 526, "symmetry": "A2", "relative_intensity": null, "raman_active": true, "kinetic_energy": "O 72%, Si 19%", "motion": "bends SiO₄ groups"}, {"frequency_cm-1": 528, "symmetry": "A1 (∥ c)", "relative_intensity": 8, "raman_active": true, "kinetic_energy": "O 61%, Si 20%", "motion": "bends SiO₄ groups"}, {"frequency_cm-1": 535, "symmetry": "B2 (∥ b)", "relative_intensity": 21, "raman_active": true, "kinetic_energy": "O 62%, Li 31%", "motion": "bends SiO₄ groups"}, {"frequency_cm-1": 543, "symmetry": "A1 (∥ c)", "relative_intensity": 10, "raman_active": true, "kinetic_energy": "O 68%, Li 16%", "motion": "bends SiO₄ groups"}, {"frequency_cm-1": 564, "symmetry": "B2 (∥ b)", "relative_intensity": 15, "raman_active": true, "kinetic_energy": "O 76%", "motion": "bends SiO₄ groups"}, {"frequency_cm-1": 565, "symmetry": "B1 (∥ a)", "relative_intensity": 0, "raman_active": true, "kinetic_energy": "O 74%", "motion": "bends SiO₄ groups"}, {"frequency_cm-1": 577, "symmetry": "B2 (∥ b)", "relative_intensity": 6, "raman_active": true, "kinetic_energy": "O 73%, Si 17%", "motion": "bends SiO₄ groups"}, {"frequency_cm-1": 584, "symmetry": "B1 (∥ a)", "relative_intensity": 2, "raman_active": true, "kinetic_energy": "O 72%, Si 18%", "motion": "bends SiO₄ groups"}, {"frequency_cm-1": 586, "symmetry": "A2", "relative_intensity": null, "raman_active": true, "kinetic_energy": "O 69%, Li 24%", "motion": "bends SiO₄ groups"}, {"frequency_cm-1": 621, "symmetry": "A1 (∥ c)", "relative_intensity": 5, "raman_active": true, "kinetic_energy": "O 79%", "motion": "bends SiO₄ groups"}, {"frequency_cm-1": 628, "symmetry": "A2", "relative_intensity": null, "raman_active": true, "kinetic_energy": "O 81%", "motion": "bends SiO₄ groups"}, {"frequency_cm-1": 827, "symmetry": "B2 (∥ b)", "relative_intensity": 2, "raman_active": true, "kinetic_energy": "O 97%", "motion": "stretches Si–O symmetrically"}, {"frequency_cm-1": 829, "symmetry": "A1 (∥ c)", "relative_intensity": 0, "raman_active": true, "kinetic_energy": "O 99%", "motion": "stretches Si–O symmetrically"}, {"frequency_cm-1": 833, "symmetry": "B1 (∥ a)", "relative_intensity": 0, "raman_active": true, "kinetic_energy": "O 97%", "motion": "stretches Si–O symmetrically"}, {"frequency_cm-1": 840, "symmetry": "A2", "relative_intensity": null, "raman_active": true, "kinetic_energy": "O 96%", "motion": "stretches Si–O symmetrically"}, {"frequency_cm-1": 868, "symmetry": "A1 (∥ c)", "relative_intensity": 59, "raman_active": true, "kinetic_energy": "O 56%, Si 43%", "motion": "stretches Si–O antisymmetrically"}, {"frequency_cm-1": 869, "symmetry": "B2 (∥ b)", "relative_intensity": 65, "raman_active": true, "kinetic_energy": "O 58%, Si 42%", "motion": "stretches Si–O antisymmetrically"}, {"frequency_cm-1": 881, "symmetry": "A1 (∥ c)", "relative_intensity": 6, "raman_active": true, "kinetic_energy": "O 55%, Si 45%", "motion": "stretches Si–O antisymmetrically"}, {"frequency_cm-1": 882, "symmetry": "A2", "relative_intensity": null, "raman_active": true, "kinetic_energy": "O 57%, Si 42%", "motion": "stretches Si–O antisymmetrically"}, {"frequency_cm-1": 882, "symmetry": "B1 (∥ a)", "relative_intensity": 5, "raman_active": true, "kinetic_energy": "O 57%, Si 43%", "motion": "stretches Si–O antisymmetrically"}, {"frequency_cm-1": 884, "symmetry": "B2 (∥ b)", "relative_intensity": 29, "raman_active": true, "kinetic_energy": "O 57%, Si 43%", "motion": "stretches Si–O antisymmetrically"}, {"frequency_cm-1": 888, "symmetry": "A1 (∥ c)", "relative_intensity": 45, "raman_active": true, "kinetic_energy": "O 57%, Si 42%", "motion": "stretches Si–O antisymmetrically"}, {"frequency_cm-1": 892, "symmetry": "A2", "relative_intensity": null, "raman_active": true, "kinetic_energy": "O 56%, Si 44%", "motion": "stretches Si–O antisymmetrically"}, {"frequency_cm-1": 897, "symmetry": "B1 (∥ a)", "relative_intensity": 100, "raman_active": true, "kinetic_energy": "O 56%, Si 44%", "motion": "stretches Si–O antisymmetrically"}, {"frequency_cm-1": 926, "symmetry": "B1 (∥ a)", "relative_intensity": 15, "raman_active": true, "kinetic_energy": "O 57%, Si 43%", "motion": "stretches Si–O antisymmetrically"}, {"frequency_cm-1": 931, "symmetry": "A2", "relative_intensity": null, "raman_active": true, "kinetic_energy": "O 55%, Si 44%", "motion": "stretches Si–O antisymmetrically"}, {"frequency_cm-1": 1003, "symmetry": "B2 (∥ b)", "relative_intensity": 0, "raman_active": true, "kinetic_energy": "O 55%, Si 43%", "motion": "stretches Si–O antisymmetrically"}]}, "structure": {"cell": {"a": 10.677, "b": 6.233, "c": 4.934}, "sites": [["Li", "4a", 0.0784, 0.243, 0], ["Li", "4a", 0.1621, 1.0006, 0.4997], ["Co", "4a", 0.1648, 0.4937, 0.4971], ["Si", "4a", 0.0861, 0.7502, 0.9927], ["O", "4a", 0.0588, 0.2469, 0.601], ["O", "4a", 0.0889, 0.7503, 0.6612], ["O", "4a", 0.1584, 0.5318, 0.0952], ["O", "4a", 0.1576, 0.9656, 0.1036]], "relaxed_in": "r²SCAN+U (U = 2.3 eV on Co)", "starting_structure": "a calculated one from the Materials Project"}, "ground_state": {"method": "r²SCAN+U", "program": "dft", "energy_above_hull_meV_per_atom": 0, "magnetic_order": "antiferromagnetic"}, "notes_on_the_results": {"notes": ["The Born charges, as means over directions and each element's atoms, are 1.05 for Li, 2.02 for Co, 3.04 for Si and −1.79 for O. A line's dipole needn't follow from the mean Born charges, since their principal values run from −2.50 to −1.33 for O."]}, "run_times": {"this_property": ["r²SCAN+U finite-difference Γ-point phonons with their ground state (64 atoms, 16 k-points, spin-polarised): 31 min on one H100 GPU.", "r²SCAN+U single point with Berry-phase polarisation, 70 runs (64 atoms, 36 k-points, spin-polarised): 3.0 to 15 min each on 16 vCPUs, summing to 9.7 h.", "r²SCAN+U single point with Berry-phase polarisation, 27 runs (64 atoms, 36 k-points, spin-polarised): 40 to 44 s each on one H100 GPU, summing to 19 min.", "HSE06 single point (64 atoms, 4 k-points, spin-polarised): 11 min on 16 vCPUs (AMD EPYC).", "HSE06 DFPT permittivity and Born charges with their ground state (64 atoms, 4 k-points, spin-polarised): 45 min on 32 vCPUs (AMD EPYC).", "Together these used 182 vCPU-hours and 50 min of an H100."]}}